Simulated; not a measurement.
{"formula": "Ba4N12Te", "space_group": "R-3", "property": "Bader charges", "method": {"name": "r²SCAN, with Bader's analysis of the density", "program": "our DFT code", "known_error": "In our tests on over 100 crystals, our DFT code's and VASP's mean charges of an element differed by 0.01 e in the median, and by about 0.3 e at most, in perchlorates, where our DFT code's match a calculation with all the electrons."}, "notes": ["Sites are numbered by element in the order of the structure's list, and are given only where an element's atoms differ by 0.05 e or more.", "A Bader charge is not an oxidation state: in a salt it's usually smaller, and in an alloy it also counts how the atoms share the space.", "Our own script averages the atoms' charges, and gives any maximum of the density on a bond between two like atoms of a non-metal or metalloid to those atoms.", "Electrons between the atoms, as in an electride, count as an atom's unless the density has a maximum there.", "The values leave out spin–orbit coupling."], "values": {"mean_charges_e": {"Ba": 1.44, "N": -0.36, "Te": -1.44}, "charges_of_unlike_sites_e": {"Ba1": 1.34, "Ba2": 1.48}, "mean_basin_volumes_Å3": {"Ba": 27.5, "N": 14.2, "Te": 58.8}}, "structure": {"cell": {"a": 11.637, "c": 8.675}, "sites": [["Ba", "3a", 0, 0, 0], ["Ba", "9e", 0.5, 0, 0], ["N", "18f", 0.0305, 0.2575, 0.912], ["N", "18f", 0.0497, 0.4502, 0.7043], ["Te", "3b", 0, 0, 0.5]], "relaxed_in": "r²SCAN", "starting_structure": "a calculated one from the Alexandria database"}, "ground_state": {"method": "r²SCAN", "program": "our DFT code", "energy_above_hull_meV_per_atom": 82, "magnetic_order": "none"}, "run_times": {"this_property": ["Our DFT code, r²SCAN single point with Bader charges (17 atoms, 7×7×7 k-mesh): 15 s on 16 vCPUs (AMD EPYC)."]}}